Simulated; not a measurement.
{"material": "Li", "structure_type": "space group Fm-3m", "space_group": "Fm-3m (225)", "method": "Plane-wave PAW DFT, on a perfect, fully ordered crystal. r²SCAN, PBEsol and RPBE each relaxed it at 0 K within its space group, and searched its primitive cell for a lower electronic or magnetic state. Each keeps its own lattice. The main method is r²SCAN, whose lattice and moments any further method takes, with no such search. Spin–orbit coupling is left out unless it's named. Each film or square line is a flawless single crystal at 295 K, with the bulk's bands, and with walls that are assumed to scatter every electron diffusely. Grain boundaries, liners, surface states and confinement are left out, so the narrowest widths only show that model's limit. It's solved in the relaxation-time approximation, in which each state takes the transport time of the nearest patch of the Fermi surface in the bulk's full Boltzmann solution for scattering by phonons. A mean is over 192 evenly spread orientations, as for long grains in series.", "lab_check": "This model passed its lab check on elemental metals' films. With diffuse faces the main method differed from 16 measured rises in resistivity of thin single-crystal films, of 6 elemental metals and nearly all from one laboratory, by 39% on average (12 too low), where our limit for passing is 50%, and gave about half of the one magnet's. It differed from 12 less certain values by a factor of 1.5 on average. An earlier study of this model missed a stricter limit on more films. Lines are unchecked. No compound has a firm check.", "conventional_cell_by_method": {"r²SCAN": {"a_A": 4.3806}, "PBEsol": {"a_A": 4.3227}, "RPBE": {"a_A": 4.3824}}, "primitive_cell_in_r²SCAN": {"vectors_A": [[0.0, 2.1903, 2.1903], [2.1903, 0.0, 2.1903], [2.1903, 2.1903, 0.0]], "fractional_sites": [["Li", 0.0, 0.0, 0.0]]}, "largest_difference_from_a_fuller_solution_on_the_Cartesian_axes_at_5_to_20_nm_percent": {"r²SCAN": 1.2, "PBEsol": 1.1, "RPBE": 1.3}, "widths_nm": [2, 3, 4, 5, 7, 10, 15, 20, 30, 50], "mean_resistivity_uohm_cm": {"r²SCAN": {"bulk": 8.75, "film": [30.0, 23.7, 20.3, 18.2, 15.6, 13.6, 11.9, 11.1, 10.3, 9.62], "line": [57.3, 41.4, 33.3, 28.4, 22.8, 18.5, 15.1, 13.4, 11.8, 10.5]}, "PBEsol": {"bulk": 9.72, "film": [31.0, 24.6, 21.2, 19.1, 16.5, 14.5, 12.8, 12.0, 11.2, 10.6], "line": [57.6, 41.9, 33.9, 29.0, 23.5, 19.2, 15.9, 14.3, 12.6, 11.4]}, "RPBE": {"bulk": 9.08, "film": [30.5, 24.1, 20.7, 18.5, 16.0, 13.9, 12.3, 11.4, 10.6, 9.95], "line": [57.8, 41.8, 33.7, 28.8, 23.1, 18.8, 15.4, 13.7, 12.1, 10.8]}}, "least_and_most_of_the_orientations_tried_in_r²SCAN_uohm_cm": {"film": {"5 nm": [15.5, 20.7], "10 nm": [12.3, 14.8], "20 nm": [10.5, 11.7]}, "line": {"5 nm": [25.8, 32.5], "10 nm": [17.0, 20.2], "20 nm": [12.7, 14.1]}}, "by_top_face_in_r²SCAN_uohm_cm": {"(001), with the current along [110]": {"film": {"5 nm": 15.5, "10 nm": 12.3, "20 nm": 10.5}, "line": {"5 nm": 26.5, "10 nm": 17.8, "20 nm": 13.3}}, "(001), with the current at right angles to [110]": {"film": {"5 nm": 15.5, "10 nm": 12.3, "20 nm": 10.5}, "line": {"5 nm": 26.5, "10 nm": 17.8, "20 nm": 13.3}}, "(110), with the current along [1-10]": {"film": {"5 nm": 20.7, "10 nm": 14.8, "20 nm": 11.7}, "line": {"5 nm": 26.5, "10 nm": 17.8, "20 nm": 13.3}}, "(110), with the current at right angles to [1-10]": {"film": {"5 nm": 18.2, "10 nm": 13.4, "20 nm": 10.9}, "line": {"5 nm": 26.0, "10 nm": 17.2, "20 nm": 12.8}}, "(111), with the current along [10-1]": {"film": {"5 nm": 18.1, "10 nm": 13.7, "20 nm": 11.2}, "line": {"5 nm": 26.3, "10 nm": 17.7, "20 nm": 13.2}}, "(111), with the current at right angles to [10-1]": {"film": {"5 nm": 18.1, "10 nm": 13.7, "20 nm": 11.2}, "line": {"5 nm": 29.8, "10 nm": 19.0, "20 nm": 13.6}}}, "mean_resistivity_of_a_10_nm_line": {"range_across_methods_as_percent_of_their_mean": 4.0, "over_copper's_in_the_same_functional": {"r²SCAN": 2.27, "PBEsol": 2.39, "RPBE": 2.17}}, "mean_resistivity_of_a_5_nm_line": {"range_across_methods_as_percent_of_their_mean": 2.2, "over_copper's_in_the_same_functional": {"r²SCAN": 1.96, "PBEsol": 2.02, "RPBE": 1.87}}, "run_times": ["r²SCAN relaxation of the crystal, with a search for lower electronic states, in the DFT code (1 atoms): 13 s on 32 vCPUs (AMD EPYC 9755).", "PBEsol relaxation of the crystal, with a search for lower electronic states, in the DFT code (1 atoms): 10 s on 32 vCPUs (Intel Xeon).", "RPBE relaxation of the crystal, with a search for lower electronic states, in the DFT code (1 atoms): 8 s on 32 vCPUs (AMD EPYC).", "r²SCAN phonons and phonon-limited resistivity, in the DFT code (1 atoms): 45 s on 32 vCPUs (AMD EPYC).", "PBEsol phonons and phonon-limited resistivity, in the DFT code (1 atoms): 45 s on 32 vCPUs (AMD EPYC).", "RPBE phonons and phonon-limited resistivity, in the DFT code (1 atoms): 38 s on 32 vCPUs (AMD EPYC)."]}